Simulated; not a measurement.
{"defect": "a dangling bond on Si, backed by three O", "passivant": "B in place of the Si", "place": "2.6 Å into the amorphous SiO₂ from interface 1, Si(001) under SiO₂", "stack": "SiO₂ on Si(001) (model 2)", "series": ["one dangling bond's passivants (at H141, a dangling bond on Si, backed by three O) in a stack of SiO₂ on Si(001) (model 2), by the passivant", "B in place of the Si on the dangling bonds in a stack of SiO₂ on Si(001) (model 2)"], "model": "The clean cell has 257 atoms and is 12.2 × 12.2 Å in the plane. It repeats 18 Å of Si and 12 Å of amorphous SiO₂, with no vacuum. In the plane the Si has r²SCAN's lattice constant (a = 5.444 Å). The film is one small, fully bonded network of about 2.2 g/cm³, which stands in for the glass. The channel's atoms with one, two and three bonds to O number 5, 4 and 3 at interface 1, and 3, 4 and 5 at interface 2. The cell is one of 48 networks that were annealed by switching bonds under a model of springs, with six H atoms on chosen sorts of site. The learned potential PET-MAD relaxed the lowest, and r²SCAN chose among eight for a low energy, a clean gap, a small field in the channel and a usual density. The cell was aged until 47 anneals and pushes with PET-MAD proposed nothing that r²SCAN put 0.01 eV lower. r²SCAN then relaxed its atoms and its period. A real interface has many local structures, and this is only one.", "method": "Plane-wave PAW DFT in our DFT code, with waves that fade out about a cutoff of 510 eV and end at 561, the one k-point (¼, ¼, ¼) and 0.01 eV of Gaussian smearing. The meta-GGA r²SCAN and the screened hybrid HSE06 each relaxed all the atoms, at a fixed lattice. The learned potential PET-MAD, which knows no charge, relaxed 12 starts of the bare defect and 14 with the passivant, and proposed their forms. Rough neutral single points, and then the relaxed states' orbitals, suggested which charges could be stable with the Fermi level between about -1.6 and 2.7 eV on HSE06's scale below. No charge past ±4 was tried, nor past ±2 in a cell that differs from the clean one only by an O atom or an added H. r²SCAN relaxed the likeliest forms, and any that were built by rule, with the charge +1, 0 or −1 when bare and 0 or −2 with the passivant. HSE06 relaxed the lowest of them, and further starts. Each charge's lowest state was then solved again with a free spin and a search for lower electronic states. A charge counts only if it stays at the defect, and its periodic images are removed by this study's own solution of Komsa and Pasquarello's model for layered dielectrics. The single points are only of the charges that HSE06 holds. So small a cell can't show a shallow level. A layer's band edges are calculated apart, in the same functional on a k-mesh, and lined up by the potential at its inner atoms. They are the bulk material's, and lack a thin layer's confinement, though a monolayer's are those of the lone sheet. A crystal's have r²SCAN's shift from spin–orbit coupling, which nothing else has, and a glass's lie in the tails of its bands. No energy has vibrations or temperature.", "known_errors": "Against 10 measured activation energies of H₂'s reaction with dangling bonds and of the H's loss, with zero-point terms, HSE06 was 0.35 eV off on average (16% of their size). That missed our marks, but beat predicting no change between like cases. The others' mean misses were: HISS 0.36 eV (17%), r²SCAN 0.39 eV (18%). At the Si and Ge of a channel, its barriers counted from H₂ in the gas were on average 0.33 eV too low (21%), and its energies to free an H atom 0.48 eV too high (18%). Some of the measured barriers count from H₂ dissolved in the oxide, which could move that first error by 0.1 eV (6%) either way. Those are all in Si, SiGe, SiC or SiO₂, and no other material's, passivant's or step's energy was checked. r²SCAN's anharmonic X–H stretches were on average 2.6% from 12 measured ones, some of them on free surfaces. That failed our check, as it did no better between like cases than predicting no change. Against 10 measured levels of dangling bonds at Si and SiC under SiO₂, HSE06 was 0.58 eV off on average (28% of the gap). That failed our check, as it did no better between like cases than predicting no change. On Si its +1/0 levels were on average 0.31 eV too low (28%), and its 0/−1 levels 0.13 eV too high (12%). On SiC those of a C adatom over a second-layer C, which may not be the measured centre, were 2.01 eV too high (62%). Against 46 measured levels of main-group defects in bulk crystals, placed in the middle of such stacks' channels, HSE06 gave a value for 43, and was 0.13 eV off on average (7% of the gap). That missed our marks, but beat predicting no change between like cases. Against 24 measured levels of transition metals placed likewise, HSE06 was 0.18 eV off on average (13% of the gap). That passed our check. Against 9 measured levels in insulators, which are less surely assigned, HSE06 gave a value for 7, and was 0.54 eV off on average (8% of the insulator's calculated gap), mostly too low. That missed our marks, but beat predicting no change between like cases. Against 36 measured valence offsets at insulators, HSE06 was 0.73 eV off on average (36% of their size), mostly too low. That missed our marks, but beat predicting no change between like cases. HSE06's isotropic hyperfine couplings were a median of 22% from 9 measured ones. That missed our marks, but beat predicting no change between like cases. This stack's HSE06 barrier for holes from Si into amorphous SiO₂, as a mean over its interfaces, is 0.73 eV (16%) under the median of 4 laboratories' measurements. This stack's HSE06 barrier for electrons from the valence edge of Si into amorphous SiO₂, as a mean over its interfaces, is 0.51 eV (12%) under the median of 2 laboratories' measurements. A 4×4 k-mesh moved r²SCAN's formation energies of seven defects by up to 0.03 eV (about 1%) in a stack on Si that is 12 Å wide, and a Si vacancy's by 0.18 eV (about 5%) in one of 11 Å. The search for forms had one round unless the method says two, and it can miss a lower one, above all in a glass. After one round, a harder search put some charge over 0.1 eV lower in r²SCAN in 18 of 70 random defects, by 0.55 eV on average (19% of those formation energies) and up to 1.3. After two, a third round did so in 8 of 50 others, by 0.47 eV on average (23% of those formation energies) and up to 1.0. A state with fewer than two unpaired electrons had our DFT code's light search for lower electronic states, and its standard one lowered none of 180 such states. In 139 defects, VASP's r²SCAN levels on the same structures differed by 0.02 eV on average (0.8% of the first layer's HSE06 gap). In 73 cases drawn at random, a wider search from another seed found a passivated form over 0.1 eV lower in r²SCAN for 21, by up to 3.44 eV (74% of its binding energy). In 69 cases, VASP's r²SCAN binding energy on the same structures differed by 0.03 eV on average (0.5%).", "notes": ["Bare: The defect may have further levels in its own layer's wider gap, since a charge whose orbital lies in the bands of Si can't be kept on it here.", "Bare: In charge +1 it lies 1.5 Å into the amorphous SiO₂ from interface 1, Si(001) under SiO₂.", "Bare: At a level outside the gap of Si, one of the two charges would in time give its carrier to those bands. It stays at the defect here, since this thin cell's gap is wider or its own atoms hold it.", "With the passivant: Other charges were tried only in r²SCAN, which gave none that HSE06 took up. This cell can't show a shallow level.", "With the passivant: The defect may have further levels in its own layer's wider gap, since a charge whose orbital lies in the bands of Si can't be kept on it here."], "conventions": "Edges, levels and orbitals count from each functional's own valence edge of Si, where that layer comes nearest to the bare defect. A built-in field makes that edge vary with depth, which moves any energy that changes the charge. A binding energy is what it takes to remove the passivant, and a reaction energy is negative where passivation gives energy off. A solid element has its r²SCAN structure, a dense k-mesh, and no spin unless it's Cr, Mn, Fe, Co or Ni. An energy at an edge or at mid-gap has the Fermi level there in Si, and each defect in its lowest held charge. Atoms keep their numbers in the clean stack, added ones follow those, and z runs across the layers. Each near atom is at its periodic image nearest the defect, so a bond may cross the cell's edge. An IAO charge is an atom's charge in our DFT code's intrinsic atomic orbitals.", "band_edges_eV": {"HSE06": {"Si": {"valence": 0.0, "conduction": 1.13}, "amorphous SiO₂": {"valence": -3.77, "conduction": 3.71}}, "HISS": {"Si": {"valence": 0.0, "conduction": 1.41}, "amorphous SiO₂": {"valence": -4.26, "conduction": 4.29}}, "TASK": {"Si": {"valence": 0.0, "conduction": 1.0}, "amorphous SiO₂": {"valence": -3.51, "conduction": 4.99}}, "r²SCAN": {"Si": {"valence": 0.0, "conduction": 0.76}, "amorphous SiO₂": {"valence": -3.17, "conduction": 3.2}}, "G₀W₀ from HSE06, in the bulk crystal, on HSE06's scale, with no like correction to the defect's levels": {"known_error": "G₀W₀'s edges aren't shown to be better than the hybrids'. It has no vertex terms or vibrations, its gap of Si is 1.41 eV, or 26% over the 1.12 measured at room temperature, and a start from r²SCAN made seven crystals' gaps 6 to 15% narrower.", "Si": {"valence": -0.55, "conduction": 0.86}}}, "reaction_energy_at_mid-gap_eV": {"exchanging atoms with α-rhombohedral B and Si": {"HSE06": -1.58, "HISS": -1.53, "r²SCAN": -1.35}}, "effect on the gap of Si": {"bare, it has a deep level in the gap; with the passivant, it is neutral across the gap": ["HSE06", "HISS"], "bare, it is neutral across the gap; with the passivant, it is neutral across the gap": ["r²SCAN"]}, "lowest_held_charges_as_the_Fermi_level_rises_through_that_gap": {"bare": {"HSE06": ["+1", "0"], "HISS": ["+1", "0"], "TASK": ["0"], "r²SCAN": ["0"]}, "passivated": {"HSE06": ["0"], "HISS": ["0"], "r²SCAN": ["0"]}}, "charge_transition_levels_eV": {"bare": {"+1/0": {"HSE06": 0.01, "HISS": 0.06, "TASK": -0.53, "r²SCAN": -0.35}, "0/−1": {"HSE06": 1.5, "HISS": 1.85, "TASK": 1.54, "r²SCAN": 1.25}}, "passivated": "No deep level was found."}, "agreement_of_the_functionals": {"all_give_the_reaction_with_the_elements_one_sign": true, "all_give_one_effect_on_the_gap": false}, "bare_at_mid-gap_in_HSE06": [{"charge": "0", "net_spin_moment_mu_B": 1, "atoms": [{"atom": "Si140", "bonds_angstrom": {"O244": 1.615, "O224": 1.62, "O200": 1.626}, "bond_angles_degrees": [106.1, 107.3, 110.7], "iao_charge": 1.39, "iao_charge_in_the_clean_stack": 1.57}], "largest_move_of_a_host_atom_angstrom": {"within 5 Å": 0.02, "beyond": 0.02}, "hirshfeld_spins": {"Si140": 0.69}, "hyperfine_couplings_MHz": [{"atom": "Si140", "isotope": "Si-29", "isotropic": -1140.9, "principal_values": [-1258.2, -1082.3, -1082.2]}, {"atom": "O200", "isotope": "O-17", "isotropic": -93.4, "principal_values": [-108.2, -86.6, -85.5]}, {"atom": "O244", "isotope": "O-17", "isotropic": -86.1, "principal_values": [-103.2, -78.1, -77.0]}, {"atom": "O224", "isotope": "O-17", "isotropic": -60.5, "principal_values": [-82.4, -50.0, -49.2]}], "localised_orbitals": [{"eV": -0.99, "spin": "up", "filling": 1.0, "share_on_the_near_atoms": 0.47, "largest_shares": {"Si140": 0.29, "O224": 0.04, "O244": 0.04}}], "included_correction_for_periodic_images_eV": 0.0}], "passivated_in_HSE06": [{"charge": "0", "net_spin_moment_mu_B": 0, "atoms": [{"atom": "B258", "bonds_angstrom": {"O224": 1.354, "O244": 1.359, "O200": 1.37}, "bond_angles_degrees": [117.8, 120.6, 121.5], "iao_charge": 0.7}], "new_bonds_angstrom": {"O200–B258": 1.37, "O224–B258": 1.35, "O244–B258": 1.36}, "largest_move_of_a_host_atom_angstrom": {"within 5 Å": 0.28, "beyond": 0.06}, "included_correction_for_periodic_images_eV": 0.0, "near_atoms_angstrom": {"B258": [0.0, 0.0, 0.0], "O224": [-0.31, 1.31, 0.13], "O244": [-0.97, -0.92, -0.22], "O200": [1.32, -0.35, 0.06], "Si161": [0.71, 2.55, -0.13], "Si157": [2.27, -1.09, -1.04], "Si146": [-2.12, -1.1, -1.36], "O209": [-2.2, 0.29, -2.17], "O189": [2.13, 2.3, 0.59], "O211": [1.69, -2.58, -1.17], "O183": [0.94, 2.68, -1.73], "H134": [-1.14, -3.49, 0.17], "Si147": [1.93, -0.35, -3.21], "O247": [0.02, 3.84, 0.57], "O220": [-3.57, -1.36, -0.69], "Si166": [1.16, 1.98, -3.22], "O190": [3.8, -1.05, -0.5]}}], "charges_tried_and_not_held_with_the_passivant": {"r²SCAN": {"−2": "an electron lay in the stack's own empty states, wholly or in part"}}, "run_times": ["r²SCAN relaxation in our DFT code, 6 runs (256 to 257 atoms): 65 to 184 s each on 16 vCPUs (AMD EPYC).", "search of the defect's forms with the learned potential PET-MAD, 2 runs (256 atoms): 230 to 301 s each on 16 vCPUs (AMD EPYC).", "r²SCAN single point with a search for lower states in our DFT code, 4 runs (256 to 257 atoms): 112 to 200 s each on 16 vCPUs (AMD EPYC).", "r²SCAN rough single points on the proposed forms in our DFT code, 4 runs (256 atoms): 24 to 130 s each on 16 vCPUs (AMD EPYC, AMD EPYC 9755, Intel Xeon 6975P-C).", "HSE06 relaxation in our DFT code (257 atoms): 22 s on one H200.", "HSE06 single point with a search for lower states in our DFT code, 4 runs (256 to 257 atoms): 33 to 44 s each on one H200.", "HSE06 relaxation in our DFT code, 4 runs (256 atoms): 235 to 444 s each on 16 vCPUs (AMD EPYC).", "HISS single point with a search for lower states in our DFT code, 4 runs (256 to 257 atoms): 46 to 61 s each on one H200.", "TASK single point with a search for lower states in our DFT code, 4 runs (256 to 257 atoms): 120 to 188 s each on 16 vCPUs (AMD EPYC).", "r²SCAN relaxation in our DFT code, 3 runs (256 atoms): 10 to 14 s each on one H100.", "r²SCAN single point with a search for lower states in our DFT code (256 atoms): 11 s on one H100.", "HSE06 relaxation in our DFT code (256 atoms): 16 s on one H100.", "HSE06 single point with a search for lower states in our DFT code (256 atoms): 34 s on one H100.", "HISS single point with a search for lower states in our DFT code (256 atoms): 48 s on one H100."]}